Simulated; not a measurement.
{"formula": "Rb4SiS4", "space_group": "P4_2/nmc", "property": "effective masses", "method": {"name": "r²SCAN+rVV10 without spin–orbit coupling or phonons, as the bare bands' conductivity masses, averaged over each edge's carriers at 300 K", "program": "The DFT code and BoltzTraP2 26.3.1", "known_error": "We have no test on bands as narrow as its holes', whose masses depend strongly on the functional, and whose real carriers often hop as small polarons, while in our tests the electrons' masses of 12 semiconductors were 8% off HSE06's."}, "notes": ["A carrier's mass is the harmonic mean over directions.", "The distance to the next band is the least at one k-point, among the states within 0.1 eV of the edge.", "Spin–orbit coupling splits a degenerate valence top, and can make the holes' density-of-states mass lighter.", "The remaining notes are on the crystal's structure and ground state.", "The gap in r²SCAN+rVV10 is typically 20 to 30% too narrow, by our tests."], "caution": "The crystal's structure or ground state is in some doubt; see the notes after the results.", "structure": {"origin_choice": 2, "cell": {"a": 9.015, "c": 6.859}, "sites": [["Rb", "8g", 0.25, 0.0285, 0.5992], ["Si", "2a", 0.75, 0.25, 0.75], ["S", "8g", 0.25, 0.552, 0.0767]], "relaxed_in": "r²SCAN+rVV10", "starting_structure": "a calculated one from the Alexandria database"}, "values": {"electron_mass_mₑ": 0.38, "electron_density_of_states_mass_mₑ": 0.37, "effective_density_of_conduction_states_at_300_K_per_cm3": 5.7e+18, "conduction_bottom_at": "Γ", "distance_to_the_next_conduction_band_eV": 0.28, "hole_mass_mₑ": 8.0, "hole_masses_by_direction_mₑ": {"in the ab plane": 7.1, "along c": 11}, "hole_density_of_states_mass_mₑ": 9.4, "effective_density_of_valence_states_at_300_K_per_cm3": 7.2e+20, "valence_top_at": "Γ", "distance_to_the_next_valence_band_eV": 0.0}, "ground_state": {"method": "r²SCAN+rVV10", "program": "dft", "energy_above_hull_meV_per_atom": 20, "magnetic_order": "none"}, "notes_on_the_results": {"notes": ["Two bands meet at the valence top, to within 5 meV.", "The remaining notes are on the crystal's structure and ground state.", "The crystal lies 20 meV per atom above another structure of this formula, one built by analogy with a form of Rb₄SnS₄, in space group P-43n."]}, "run_times": {"this_property": ["r²SCAN+rVV10 single point with band energies, 6 runs (18 atoms, 16 k-points): from 7 s (bands at 18 k-points) to 31 s (bands at 320 k-points) on 16 vCPUs, summing to 94 s.", "BoltzTraP2, band interpolation and Boltzmann transport (18 atoms, 8 bands, 215 irreducible k-points): 4 s on 4 vCPUs (AMD EPYC).", "Together these used 25 vCPU-minutes."]}}